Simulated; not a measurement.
{"formula": "Mg3ZrCu8", "space_group": "P3m1", "property": "orbital make-up of the electronic states", "method": {"name": "r²SCAN, with Löwdin's projections of the states", "program": "our DFT code", "known_error": "In our tests on 61 crystals, our DFT code and VASP agreed within 0.05 eV on a centre and 1 point on a share nine times in ten, but another choice of orbitals often changes a share by 10 to 60% of itself, and typically moves a centre by 0.1 eV, or by 0.3 for an early metal's d and 0.7 for a metal's p."}, "notes": ["Our DFT code projects the states on free atoms' orbitals, made orthogonal by Löwdin's method, and our own script averages over energy, so counts and shares are approximate.", "A shell's centre is the mean energy of the middle 80% of its filled states, over all its element's atoms, and its marks are the means around their 10% and 90% points. Its count includes its share of the bonds, so a formally empty shell has one too.", "Energies are from the Fermi level, and states are counted down to −12 eV, or −17 for Zr 4d. A shell may have gaps between its marks, so its centre is a mean and needn't be a level. Weight in a distant band can pull a mark far out, and the centre too.", "Densities of states are of both spins, and are converged to about 5%, except beside narrow peaks and in dips. Those at the Fermi level are averaged over about 0.1 eV, so beside a steep edge they take in its tail."], "caution": "Some of these results are doubtful; see the notes after them.", "values": {"filled_shells": {"Zr 4d": {"electrons_per_atom": 3.5, "centre_eV": -2.28, "lower_mark_eV": -5.0, "upper_mark_eV": -0.2}, "Cu 3d": {"electrons_per_atom": 9.8, "centre_eV": -3.22, "lower_mark_eV": -4.4, "upper_mark_eV": -2.1}}, "states_at_the_fermi_level_per_eV_per_atom": 0.56, "mean_states_per_eV_per_atom_in_ranges_from_the_fermi_level": {"−1.5 to 0 eV": 0.44, "−0.3 to 0 eV": 0.52, "0 to 0.3 eV": 0.36, "0 to 1.5 eV": 0.42}, "shares_at_the_fermi_level_percent": {"Zr 4d": 24, "Cu 3d": 16, "the rest": 60}, "states_at_the_fermi_level_per_eV_per_atom_of_its_element": {"Zr 4d": 1.58, "Cu 3d": 0.14}}, "structure": {"cell": {"a": 4.944, "c": 8.031}, "sites": [["Mg", "1a", 0, 0, 0], ["Mg", "1a", 0, 0, 0.3709], ["Mg", "1b", "1/3", "2/3", 0.4815], ["Zr", "1b", "1/3", "2/3", 0.8635], ["Cu", "1c", "2/3", "1/3", 0.4318], ["Cu", "1c", "2/3", "1/3", 0.9299], ["Cu", "3d", 0.4984, 0.5016, 0.1785], ["Cu", "3d", 0.836, 0.164, 0.6798]], "relaxed_in": "r²SCAN", "starting_structure": "a calculated one from the Alexandria database"}, "ground_state": {"method": "r²SCAN", "program": "our DFT code", "energy_above_hull_meV_per_atom": 3, "magnetic_order": "none"}, "notes_on_the_results": {"notes": ["Within 1.5 eV of the Fermi level the density of states, per eV and atom and averaged over about 0.1 eV, is highest (0.59) at −0.05 eV. Within 1.5 eV of the Fermi level it is lowest (0.22) at +0.30 eV.", "The rest of the states lies in shells that aren't named, such as most elements' outer s, or in no orbital, as between the atoms. At the Fermi level it is so large that the named shells are a poor description. Most metals' empty p shells aren't projected on, so their neighbours' counts and shares take in part of that weight."]}, "run_times": {"this_property": ["Our DFT code, r²SCAN single point with density of states (12 atoms, 320 k-points, 1,800-point k-mesh for the density of states): 49 s on 16 vCPUs (AMD EPYC)."]}}